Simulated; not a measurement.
{"formula": "Cd2Sn2AsP3", "space_group": "C2", "property": "point defect", "of": {"defect": "Sn on Cd's site"}, "method": {"name": "r²SCAN+rVV10 supercell at one k-point, searched from several starting structures in PBEsol, corrected for its size, and set against HSE06's band edges", "program": "VASP 6.6.1, with our DFT code for the band edges and the permittivity, and pydefect 0.10.1 for the correction"}, "notes": ["Charges from +2 to 0 were calculated, in a supercell of 48 atoms whose images lie 11.1 Å apart. There, at one mean-value k-point, away from Γ, VASP relaxed eleven defect structures with PBEsol, and then, with r²SCAN+rVV10, the best at each charge that the defect held. A relaxation stops, often at its first step in the second functional, once it is predicted to gain under 4 meV more in the first or 8 meV in the second, and that gain is counted. One that runs out of steps may have up to 50 meV left. The size correction (after Kumagai and Oba) uses a static permittivity of 13.9 to 14.3 by axis.", "Only the nearest neighbours are listed, so longer bonds may be left out."], "caution": "Some of these results are doubtful; see the notes after them.", "values": {"host_band_gap_eV": 0.97, "stable_charges": [2, 1, 0], "further_charges_may_be_stable": true, "transition_levels": [{"charges": "+2/+1", "above_valence_band_eV": 0.94, "below_conduction_band_eV": 0.02, "kind": "shallow donor"}, {"charges": "+1/0", "above_valence_band_eV": 0.96, "below_conduction_band_eV": 0.01, "kind": "shallow donor"}], "formation_energy_with_fermi_level_at_valence_band_top_eV": {"+2": -0.59, "+1": 0.35, "0": 1.32}, "formation_energy_with_fermi_level_in_mid_gap_eV": 0.38, "growth_for_these_energies": {"favours_the_defect": "most", "chemical_potentials_from_elements_at_0_K_eV": {"Sn": -0.07, "Cd": -0.44}, "in_equilibrium_with": ["solid CdSnAs₂ from the Materials Project", "solid SnAs from the Materials Project"]}, "opposite_growth": {"chemical_potentials_from_elements_at_0_K_eV": {"Sn": -0.12, "Cd": -0.08}, "in_equilibrium_with": ["solid CdSnAs₂ from the Materials Project", "solid CdSnP₂ from the Materials Project", "solid Cd₃As₂ from the Materials Project", "solid CdP₂ from the Materials Project"], "adds_to_formation_energy_eV": 0.41}}, "structure": {"cell": {"a": 13.079, "b": 5.939, "c": 5.977, "beta": 116.97}, "sites": [["Cd", "4c", 0.1297, 0, 0.8697], ["Sn", "4c", 0.1256, 0.511, 0.3785], ["As", "2a", 0, 0.2561, 0], ["P", "2b", 0, 0.751, 0.5], ["P", "4c", 0.2505, 0.2596, 0.7409]], "relaxed_in": "r²SCAN+rVV10", "starting_structure": "a calculated one from the Open Quantum Materials Database"}, "ground_state": {"method": "r²SCAN+rVV10", "program": "our DFT code", "energy_above_hull_meV_per_atom": 2, "magnetic_order": "none"}, "notes_on_the_results": {"notes": ["Aligned by the mean electrostatic potential, HSE06's valence-band top lies 0.22 eV below r²SCAN+rVV10's, and its conduction-band bottom 0.16 eV above r²SCAN+rVV10's, whose gap is 0.59 eV with the supercell's settings. These values leave out spin–orbit coupling, which narrows the ground state's gap by 0.02 eV. Unless it is said below, a deep level stays put while those edges move, so its depth changes by that edge's shift.", "The level (+2/+1) is shallow: no deeper state of its electron was found by a search that began in PBEsol, and a hydrogen-like model with a calculated band mass of 0.082 free-electron masses binds it by roughly 0.023 eV. The level (+1/0) is shallow: no deeper state of its electron was found by a search that began in PBEsol, and a hydrogen-like model with a calculated band mass of 0.082 free-electron masses binds it by under 0.01 eV.", "At a charge of +2, it has 3 P at 2.55 Å and 1 As at 2.62 Å, where Cd had 3 P at 2.56 Å and 1 As at 2.64 Å.", "At a charge of 0 it or the atoms near it can rearrange, but the best such structure that was found misses being stable by 0.15 eV where it comes nearest: it has 3 P at 2.67 to 2.70 Å and 1 As at 2.85 Å, where Cd had 3 P at 2.56 Å and 1 As at 2.64 Å, and lies 0.5 Å off the site.", "These energies put the crystal 2 meV per atom above its competing phases of other formulas, which is within the functional's error, so it is taken as level with them, which narrows the chemical potentials' range or fixes them.", "No run was made at a negative charge, since the search stops where PBEsol shows no level of the defect's own for more electrons, so such a state isn't ruled out.", "With the Fermi level less than 0.29 eV above the valence-band top its energy is below zero, so it would form until it had pushed the Fermi level back.", "The remaining notes are on the crystal's structure and ground state.", "At its size, the gap in r²SCAN+rVV10 is typically 20 to 40% too narrow, by our tests, and can be under half the real one."], "on_the_method": {"known_error": "This sort of defect wasn't checked systematically, but donors' levels deeper than 0.1 eV were 0.4 eV from measured ones on average, and anion vacancies' 0.6 eV; formation energies were 0.5 eV off for Schottky and Frenkel pairs, nearly all in halides, and a like calculation of neutral oxygen vacancies was 0.8 eV off."}}, "run_times": {"this_property": ["Our DFT code, r²SCAN single point, 2 runs (8 atoms): 12 s (48 k-points) and 27 s (200 k-points) on 4 vCPUs.", "Our DFT code, r²SCAN single point with band energies, 2 runs (8 atoms, 128 k-points): 17 s (bands at 5 k-points) and 34 s (bands at 194 k-points) on 4 vCPUs (Intel Xeon 6975P-C).", "Our DFT code, HSE06 single point (8 atoms, 75 k-points): 68 s on 16 vCPUs (AMD EPYC).", "Our DFT code, r²SCAN single point with band energies (8 atoms, 5×5×5 k-mesh, bands at 4 k-points): 10 s on 4 vCPUs (Intel Xeon 6975P-C).", "Our DFT code, r²SCAN DFPT Γ-point phonons, permittivity and Born charges with their ground state (8 atoms, 200 k-points, further k-points of its own for the field's response): 20 min on 4 vCPUs (Intel Xeon Platinum 8259CL).", "pydefect, finite-size charge corrections, 12 runs: 2 to 5 s each on 4 vCPUs (AMD EPYC), summing to 46 s.", "Its runs, timed or not, include those on the perfect crystal, and any on an element, but not those behind its hull of competing phases."]}}